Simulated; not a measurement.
{"film": "amorphous InGaZnO₄ of low density (4.75 g/cm³)", "defect": "one H in an oxygen vacancy", "series": "Single H atoms in oxygen vacancies in amorphous InGaZnO₄ of low density (4.75 g/cm³), from site to site", "method": "Plane-wave PAW DFT in our DFT code, at the one k-point (¼, ¼, ¼) and at the film's own fixed lattice. r²SCAN found the structures, with the middle of a smooth cutoff at 330 eV in the searches and then at 540 eV. HSE06, DD-PBE0 and HISS are single points at those structures, at 510 eV. DD-PBE0 has 1/ε∞ = 0.337 of exact exchange, by the film's calculated ε∞, and HISS is a double range-separated hybrid. An even number of electrons was relaxed without spin, and then tested for a lower magnetic state in r²SCAN, but in the hybrids only at saddles with a narrow gap. \"HSE06, relaxed\" is no single point, but has each structure converged again in HSE06. At each charge DFT relaxed starting structures about the site, and for a full shell that stayed there a learned potential proposed more. The lowest form at the site was taken, which needn't be the lowest in the cell. Where hops were searched, it then settled, step by step, into any lower minimum that it reaches with its electrons kept, either over less than 0.2 eV or, if that minimum is no hop away, by a way no higher than its lowest hop. Values are for the settled form unless they say otherwise. Only forms with the H on metal were searched, and a hydroxyl beside trapped electrons may lie lower. Further electrons count as the defect's if a metal within 4.2 Å of the H has a good share of them, so their trap may be a new bond beside it. Some starts at −1 moved metals or an O by 1 to 3 Å to make room for one, and how fast such a form arises is unknown. The learned potential followed up only the first round of those starts, and only where that gave a new or lower form. A formation energy has the Fermi level at the conduction edge, counts O from ½O₂ and H from ½H₂ at rest, and has Kumagai and Oba's correction for a charge's images. A level (q/q′) is the Fermi level at which those charges tie. Levels are counted from the same method's conduction edge in the perfect cell, with its atoms at rest, so a negative one is in the gap and a positive one in the band. That edge is at Γ, from a 2×2×2 mesh. Electrons that spread over more than a quarter of the atoms are the band's, and give no value. Atoms' shares and charges, lengths and harmonic wavenumbers are r²SCAN's. A free energy adds the ideal gas and three modes for each atom that comes or goes, and no other change in the film's vibrations or edges. To see whether the glass itself had relaxed, each full shell's form was undone, with any missing O put back in the best of up to 25 holes. A form one hop away wasn't, and may include such a gain. It's the end of one of the lowest few hops, and others may end lower. In, Ga and Zn count as bonded to O within 2.65, 2.35 and 2.5 Å, and to H within 2.45, 2.2 and 2.25. A bond to O is broken or made if it passes that by 0.15 Å on both sides. Coordinates are in Å from the O, the vacant site, the H or the middle of two H.", "film's_making": "The film is modelled by 8 cubic, periodic and stoichiometric cells of 168 atoms, with no surface and no hydrogen of their own. A learned potential cooled each from a melt, at 10 K/ps from 1,900 to 700 K, in a swollen box that it then released, which left it less dense, with wider voids. r²SCAN relaxed the cells to zero pressure, though a cube keeps a shear stress of about 1 GPa, and aged them: it put a vacancy (neutral, and +2) or a proton at each O, or a hydride beside each metal atom, relaxed, undid that and relaxed again, and kept any form that was over 0.04 eV lower with no O–O or metal–metal bond. A wider search can still find lower ones. A sputtered or ALD film isn't made so, and its structure may differ.", "known_errors": "At 34 sites r²SCAN's search was repeated with twice the effort and another seed. Of their 60 forms, 49 kept their energy within 0.05 eV. Seven came out lower, by up to 0.4 eV (about 30% of r²SCAN's gap), and four higher, by up to 0.75. Forms in five compositions were relaxed again in cells eight times as large, in r²SCAN at the lower cutoff and with no new search. Some bare vacancies then gave their electrons to the band, and fell by 0.4 to 1.5 eV (30% of r²SCAN's gap or more), so the small cell can hold forms that a film wouldn't. They were all three neutral ones whose filled level lay within 0.3 eV of the conduction edge, three of 13 from there to 0.7, and seven of nine at +1 within 0.6, but none of 13 deeper forms. With electrons kept at the defect, 39 levels moved by 0.05 eV (root mean square; 4% of that gap), and 81 formation energies by 0.06, but 20 others, in which more than five atoms move over 0.5 Å, by 0.18 (15%). At the same structures, 16 r²SCAN levels differed in VASP by 0.04 eV, and 40 formation energies by 0.07 (root mean squares; 3 and 5% of the gap). From each method's conduction edge, 29 levels lay on average 0.57 eV higher in r²SCAN than in the RPA with G₀W₀'s edge, and 0.40 higher in HSE06 (19 and 14% of G₀W₀'s gap). DD-PBE0's and HISS's differed from the RPA's by 2 and 5% of it (root mean squares), though their gaps are 17% wider. Those tests were made before starts that rearrange the film were added at −1. With about twice the starts, that form's energy then stayed within 0.05 eV at 11 of 16 sites, fell at two, by up to 0.7 eV (about half of r²SCAN's gap), and rose at three, by up to 0.5. In cells eight times as large, 20 forms with two electrons trapped beside one H were relaxed again too. Five of the nine whose filled level lay over r²SCAN's conduction edge or within 0.3 eV of it gave them to the band, but none of 11 deeper ones. With their electrons kept, their levels moved by 0.05 eV (root mean square; 3% of r²SCAN's gap). ", "lab_check": "We found no measured thermodynamic level or formation energy of this defect in an amorphous film, so those and their trends with composition are unchecked. In crystalline ZnO, r²SCAN makes H on an O site a shallow donor, as is observed. Five of hydrogen's harmonic wavenumbers in crystalline ZnO and In₂O₃ were 5.3% from measured ones in r²SCAN (root mean square, with the stretches' anharmonicity taken out), which just misses our bar of 5%. This defect's two were 8% low and 5% high. HSE06's gap of amorphous InGaZnO₄ is 21% under measured ones, and DD-PBE0's and HISS's are 8 to 9% over.", "cell": {"atoms": "In24 Ga24 Zn24 O96", "side_Å": 13.91, "film's_density_g/cm³": 4.75}, "site": "cell 2, site 135 (GaZn2), an O that was chosen at random, apart from its cell's others", "that_O_in_the_perfect_film": {"its_metals_(and_how_many_O_each_has)": "Ga at 1.80 Å (4 O), Zn at 1.91 Å (4 O), Zn at 2.10 Å (4 O)", "Bader_charge_e": -1.29, "electron's_potential_energy_over_the_mean_at_O_eV": 0.09, "atoms_within_3.5_Å_xyz": "O 0.00 0.00 0.00; Ga -0.30 0.29 -1.75; Zn -1.47 -0.07 1.22; Zn 1.83 0.90 0.49; O 1.10 2.64 -0.04; In -0.98 2.84 -0.15; O -1.86 -0.60 -2.36; O 1.24 0.67 -2.72; O -1.97 1.87 1.45; O -0.83 2.07 -2.15; O -2.95 -1.21 0.51; O 2.53 0.06 2.15; O 3.29 0.26 -0.66"}, "cell's_gap_eV": {"r²SCAN": 1.58, "HSE06": 2.71, "DD-PBE0": 4.26, "HISS": 3.59, "HSE06, relaxed": 2.72}, "calculated_static_permittivity_in_the_correction": 8.0, "charges": [{"charge": "+1", "starting_structures": "25", "hydrogen_is": "H on metal", "hydrogen": [{"nearest_O_Å": 2.742, "its_metals": "Ga at 1.63 Å (3 O), Zn at 1.94 Å (3 O)", "Bader_charge_e": -0.43}], "from_the_chosen_site_Å": 0.42, "film's_change": {"furthest_move": "Zn by 0.73 Å", "move_over_0.5_Å": "1 Zn", "bonds_made": "1 Zn–O"}, "atoms_within_3.5_Å_xyz": "H 0.00 0.00 0.00; Ga 0.01 0.43 -1.57; Zn -1.37 0.12 1.37; O -1.52 -0.47 -2.24; O -2.63 -1.09 0.61; O -0.45 2.20 -1.95; O -1.57 2.02 1.57; O 1.60 0.76 -2.46; O 1.47 2.75 0.06; In -0.62 3.07 -0.02; Zn 2.74 1.52 0.82; Ga -2.54 -1.64 -1.22", "H's_wavenumbers_cm⁻¹": [1599, 758, 641], "formation_energy_eV": {"r²SCAN": 3.2, "HSE06": 3.32, "DD-PBE0": 3.97, "HISS": 3.82, "HSE06, relaxed": 3.34}, "of_which_the_images'_correction_in_r²SCAN_eV": 0.15, "to_add_for_a_free_energy_eV": {"note": "Those two gases can't be in equilibrium together. In H₂, water sets a far lower potential for O, which wasn't calculated."}}, {"charge": "0", "starting_structures": "10, of which 7 gave electrons to the conduction band", "hydrogen_is": "H on metal", "hydrogen": [{"nearest_O_Å": 2.767, "its_metals": "Ga at 1.56 Å (3 O)", "Bader_charge_e": -0.4}], "trapped_electrons": {"of_the_highest_filled_level": "In with 3 O has 49% (and gains 0.61 e)"}, "from_the_chosen_site_Å": 0.46, "film's_change": {"furthest_move": "In by 2.07 Å", "move_over_0.5_Å": "1 In, 1 Ga, 5 Zn and 1 O", "bonds_broken": "2 In–O, 1 Ga–O and 1 Zn–O", "bonds_made": "1 Ga–O and 4 Zn–O"}, "trapped_electrons'_Kohn–Sham_level_eV": {"r²SCAN": -0.66, "HSE06": -1.21, "DD-PBE0": -2.54, "HISS": -1.72, "HSE06, relaxed": -1.21}, "formation_energy_eV": {"r²SCAN": 4.93, "HSE06": 4.81, "DD-PBE0": 4.97, "HISS": 5.22, "HSE06, relaxed": 4.81}}, {"charge": "−1", "starting_structures": "65, of which 34 gave electrons to the conduction band, 5 trapped their charge elsewhere in the film and 2 went to another place or bonding", "hydrogen_is": "H on metal", "hydrogen": [{"nearest_O_Å": 2.807, "its_metals": "Ga at 1.58 Å (3 O), Zn at 2.24 Å (3 O)", "Bader_charge_e": -0.42}], "trapped_electrons": {"of_the_highest_filled_level": "In with 2 O has 53% (and gains 1.13 e)"}, "from_the_chosen_site_Å": 0.41, "film's_change": {"furthest_move": "In by 2.70 Å", "move_over_0.5_Å": "1 In, 4 O and 2 Zn", "bonds_broken": "3 In–O", "bonds_made": "2 Zn–O"}, "atoms_within_3.5_Å_xyz": "H 0.00 0.00 0.00; Ga -0.12 0.44 -1.51; Zn -1.67 -0.01 1.49; O -1.60 -0.41 -2.27; O -2.65 -1.14 0.45; O 1.48 0.85 -2.40; O -0.59 2.25 -1.86; O -1.72 1.96 1.63; O 1.33 2.79 0.22; Zn 2.57 1.51 0.94; In -0.76 3.05 0.10; Ga -2.63 -1.70 -1.31", "H's_wavenumbers_cm⁻¹": [1777, 682, 560], "trapped_electrons'_Kohn–Sham_level_eV": {"r²SCAN": -0.5, "HSE06": -1.06, "DD-PBE0": -2.33, "HISS": -1.48, "HSE06, relaxed": -1.17}, "formation_energy_eV": {"r²SCAN": 4.68, "HSE06": 4.15, "DD-PBE0": 3.76, "HISS": 4.34, "HSE06, relaxed": 4.12}, "of_which_the_images'_correction_in_r²SCAN_eV": 0.14, "to_add_for_a_free_energy_eV": {"note": "Those two gases can't be in equilibrium together. In H₂, water sets a far lower potential for O, which wasn't calculated."}}], "level_(+1/−1)_from_the_conduction_edge_eV": {"r²SCAN": 0.74, "HSE06": 0.42, "DD-PBE0": -0.1, "HISS": 0.26, "HSE06, relaxed": 0.39}, "stable_charge_at_the_conduction_edge,_before_any_hop": {"r²SCAN": "+1", "HSE06": "+1", "DD-PBE0": "−1", "HISS": "+1", "HSE06, relaxed": "+1"}, "those_methods_agree_on_it": false, "formation_energy_of_this_site's_vacancy_with_no_H,_before_any_settling_elsewhere,_by_charge_eV": {"+2": {"r²SCAN": 4.94, "HSE06": 5.29, "DD-PBE0": 6.67, "HISS": 6.29, "HSE06, relaxed": 5.33}, "0": {"r²SCAN": 3.35, "HSE06": 3.23, "DD-PBE0": 3.35, "HISS": 3.56, "HSE06, relaxed": 3.23}}, "energy_of_filling_it_from_H₂,_for_each_H,_with_electrons_at_the_conduction_edge_eV": {"from charge 0 to +1": {"r²SCAN": -0.15, "HSE06": 0.09, "DD-PBE0": 0.62, "HISS": 0.26, "HSE06, relaxed": 0.11}, "from charge +2 to +1": {"r²SCAN": -1.74, "HSE06": -1.97, "DD-PBE0": -2.69, "HISS": -2.46, "HSE06, relaxed": -1.99}}, "notes": ["At charge −1, a start whose charge was trapped further off, and so doesn't count as this defect's, lay 0.2 eV lower in the search."], "note_on_the_runs": "A run of rough relaxations has up to four, with the time of all and the steps of the longest.", "run_times": ["rough r²SCAN relaxations of a search, in our DFT code, 12 runs (168 atoms): 86 to 483 s each on 8 vCPUs (AMD EPYC).", "relaxations with a learned potential, and not DFT, 2 runs (168 atoms): 4 to 7 s each on one shared H100.", "rough r²SCAN relaxations of a search, in our DFT code, 31 runs (168 atoms): 260 to 1,517 s each on 4 vCPUs (AMD EPYC, Intel Xeon).", "r²SCAN relaxation and single point, in our DFT code, 3 runs (168 atoms): 248 to 1,001 s each on 8 vCPUs (AMD EPYC, Intel Xeon).", "single points in HSE06, DD-PBE0, HISS, with the search for lower states, in our DFT code, 2 runs (168 atoms): 40 to 59 s each on one H200.", "HSE06 relaxation and single point, in our DFT code, 2 runs (168 atoms): 22 to 30 s each on one H200.", "r²SCAN force constants by finite differences, in our DFT code, 3 runs (168 atoms): 237 to 310 s each on 8 vCPUs (AMD EPYC).", "single points in HSE06, DD-PBE0, HISS, with the search for lower states, in our DFT code, 2 runs (168 atoms): 57 to 155 s each on one H100.", "HSE06 relaxation and single point, in our DFT code, 2 runs (168 atoms): 27 to 76 s each on one H100.", "the molecule O₂ in each method, in our DFT code (2 atoms): 75 s on one H200.", "the molecule H₂ in each method, in our DFT code (2 atoms): 55 s on one H200.", "rough r²SCAN relaxations of a search, in our DFT code (168 atoms): 14 s on one H200.", "r²SCAN relaxation and single point, in our DFT code (168 atoms): 16 s on one H200.", "single points in r²SCAN, HSE06, DD-PBE0, HISS, with the search for lower states, in our DFT code (168 atoms): 138 s on one H200.", "single points in HSE06, with the search for lower states, in our DFT code (168 atoms): 42 s on one H200."]}